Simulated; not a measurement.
{"formula": "LaNiO3", "space_group": "R-3c", "property": "surface energy and work function", "of": {"face": "(1 0 -1 4)", "termination": "O, with LaNiO at 1.20 Å beneath it as cut"}, "method": {"name": "r²SCAN on a slab", "program": "dft", "known_error": "In our r²SCAN tests on four faces of Fe and Ni, work functions were 0.25 to 1.0 eV too low, and Fe's mean surface energy matched measurement; other magnets' are untested."}, "notes": ["The slab was started in the crystal's magnetic order, and no other was tried at the face.", "The surface stress is rough: in our test on one face of a metal, it went from 0.8 to 1.9 N/m with the mesh and the thickness.", "The moments are sizes, for each element's outermost atoms, however deep those lie. Each is within a sphere whose radius is about 0.4 of its atom's shortest bond, so a change in that bond at the face changes the value by that alone.", "The cut breaks 28.7 La–O (2.71 to 3.02 Å) and 9.6 Ni–O (1.94 Å) bonds per nm², for the two new faces together.", "In r²SCAN+U (U = 2.4 eV on Ni) the crystal is a metal. Here it's relaxed and cut without the U, since our slabs can't be started from the orbitals that it fills with one. The slab's d or f electrons may still have settled in other orbitals than the crystal's, which isn't checked directly.", "The slab's atoms weren't shaken in DFT, so any distortion that orders the orbitals at the face may have been missed. In our tests with a U on six faces whose ions have a choice of orbitals, shaking lowered two surface energies, by 12 and 23%.", "The slab is bare and stoichiometric. A learned potential (PET-OMat) chose its cut and starting positions, from which r²SCAN relaxed it. A reconstruction may have been missed, and no other thickness was tried.", "The remaining notes are on the crystal's structure and ground state.", "Without a U, r²SCAN can turn an insulating oxide or halide with moments into a metal.", "r²SCAN can give a metal moments that are too large, or that the real one lacks, and can choose the wrong order."], "caution": "The crystal's structure or ground state is in some doubt; see the notes after the results.", "structure": {"cell": {"a": 5.461, "c": 13.084}, "sites": [["La", "6a", 0, 0, 0.25], ["Ni", "6b", 0, 0, 0], ["O", "18e", 0.4471, 0, 0.25]], "relaxed_in": "r²SCAN", "starting_structure": "a measured one from the Crystallography Open Database", "slab": {"atoms": 40, "thickness_A": 10.8, "surface_cell": {"a": 5.46, "b": 7.67, "gamma": 90.0}}}, "values": {"surface_energy_J_per_m2": 1.29, "work_function_eV": 5.64, "tensile_surface_stress_averaged_over_directions_N_per_m": 1.0, "outer_atoms_move_out_from_slab_middle_A": {"O": -0.22}, "moment_within_spheres_of_topmost_atoms_μB": {"Ni": 0.88}, "their_moment_within_spheres_in_the_crystal_μB": {"Ni": 0.98}}, "ground_state": {"method": "r²SCAN", "program": "dft", "energy_above_hull_meV_per_atom": 0, "magnetic_order": "ferromagnetic"}, "notes_on_the_results": {"notes": ["The remaining notes are on the crystal's structure and ground state.", "The Ni ions lie on a symmetry axis and, by a rough count from the net moment, may have their d level partly filled, and no run started from a Jahn–Teller distortion that alternates from ion to ion. So r²SCAN could have missed a gap that needs such a distortion, or an order of the orbitals or charges."]}, "run_times": {"this_property": ["The learned potential PET-OMat, first guess at the structure, which DFT may not use (10 atoms): 8 s on 4 vCPUs (Intel Xeon).", "The learned potential PET-OMat, screening and relaxations of candidate slabs, 3 runs (at most 96 atoms): from 41 s (1 face) to 2.0 min (13 faces) on 16 vCPUs, summing to 4.0 min.", "r²SCAN relaxation in a fixed cell, 5 runs (spin-polarised, cell with vacuum): from 5.8 min (40 atoms, 35 k-points, 6 steps) to 3.0 h (60 atoms, 28 k-points, 27 steps) on 16 vCPUs, summing to 5.1 h.", "r²SCAN single point, 10 runs (spin-polarised): from 76 s (10 atoms, 1,500 k-points) to 41 min (60 atoms, 60 k-points, cell with vacuum) on 16 vCPUs, summing to 2.0 h.", "r²SCAN single point with band energies (60 atoms, 60 k-points, bands at 22 k-points, spin-polarised, cell with vacuum): 20 min on 16 vCPUs (AMD EPYC).", "Together these used 120 vCPU-hours.", "These runs were for 5 cuts of its faces together."]}}